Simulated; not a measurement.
{"formula": "CsLiSiP2", "space_group": "C2/m", "property": "spin–orbit splittings at the band edges", "method": {"name": "r²SCAN with spin–orbit coupling", "program": "dft", "known_error": "In our tests on 11 semiconductors with no atom heavier than tellurium, r²SCAN's split-off energies were typically 5% under the measured ones (in Carrier and Wei, arXiv:cond-mat/0403409), while its gaps are usually too narrow, and its spin splittings have had only one test against measurement (Sakano et al., arXiv:1205.3005)."}, "notes": ["The bands, and so the gap, were made self-consistent with spin–orbit coupling, with no atom moved.", "The crystal has an inversion, which with time reversal keeps every level twofold, so no band's spins are split.", "Coordinates of k are in the reciprocal axes of the conventional cell."], "caution": "The crystal's structure or ground state is in some doubt; see the notes after the results.", "values": {"r²SCAN_gap_without_the_coupling_eV": 0.73, "r²SCAN_gap_with_the_coupling_eV": 0.73, "valence_top_at": "zone-boundary point k = (1, 0, −0.5)", "conduction_bottom_at": "Γ", "valence_spin_splitting_meV": 0, "valence_spin_splitting_coefficient_α_eV_Å": 0, "conduction_spin_splitting_meV": 0, "conduction_spin_splitting_coefficient_α_eV_Å": 0}, "structure": {"cell": {"a": 13.131, "b": 3.779, "c": 9.89, "beta": 99.18}, "sites": [["Cs", "4i", 0.148, 0, 0.15], ["Li", "4i", 0.1922, 0, 0.5647], ["Si", "4i", 0.4457, 0, 0.3552], ["P", "4i", 0.1096, 0, 0.7756], ["P", "4i", 0.3856, 0, 0.5581]], "relaxed_in": "r²SCAN+rVV10", "starting_structure": "a calculated one from the Alexandria database"}, "ground_state": {"method": "r²SCAN+rVV10", "program": "dft", "energy_above_hull_meV_per_atom": 52, "magnetic_order": "none"}, "notes_on_the_results": {"notes": ["Without the coupling, neither edge is a threefold level that lies clear of the other bands, so no split-off energy is given.", "The remaining notes are on the crystal's structure and ground state.", "At its size, the gap in r²SCAN+rVV10 is typically 20 to 40% too narrow, by our tests, and can be under half the real one."]}, "run_times": {"this_property": ["r²SCAN single point, 2 runs (10 atoms): 6 s (48 k-points) and 10 s (180 k-points) on 4 vCPUs (Intel Xeon).", "r²SCAN single point with band energies (10 atoms, 96 k-points, bands at 158 k-points): 8 s on 16 vCPUs (Intel Xeon).", "r²SCAN single point with band energies, 3 runs (10 atoms, 96 k-points): from 7 s (bands at 10 k-points) to 11 s (bands at 38 k-points) on 4 vCPUs (Intel Xeon), summing to 26 s.", "r²SCAN+SOC single point with band energies (10 atoms, 81 k-points, with a search for the band edges over many further k-points): 7 s on 16 vCPUs (Intel Xeon).", "Together these used 6.8 vCPU-minutes."]}}